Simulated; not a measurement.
{"formula": "Ca7Y", "space_group": "Fm-3m", "property": "altermagnetism and spin splitting", "method": {"name": "r²SCAN", "program": "dft", "known_error": "Its classing of a given order agreed with a second analysis for all 137 antiferromagnets in our tests, so it is as sure as the calculated order and structure."}, "notes": ["The remaining notes are on the crystal's structure and ground state.", "r²SCAN can give a metal moments that are too large, or that the real one lacks, and can choose the wrong order."], "caution": "The crystal's structure or ground state is in some doubt; see the notes after the results.", "structure": {"cell": {"a": 10.993}, "sites": [["Ca", "4a", 0, 0, 0], ["Ca", "24d", 0, 0.25, 0.25], ["Y", "4b", 0.5, 0.5, 0.5]], "relaxed_in": "r²SCAN", "starting_structure": "a calculated one from the Alexandria database"}, "values": {"is_altermagnet": false, "largest_spin_moment_within_a_sphere_μB": 0.08}, "ground_state": {"method": "r²SCAN", "program": "dft", "energy_above_hull_meV_per_atom": 53, "magnetic_order": "antiferromagnetic"}, "notes_on_the_results": {"notes": ["In the calculated order, spins are opposed in 1/4 of the Y–Y pairs at 7.77 Å and in half at 10.99 Å. The real crystal's pattern can be another.", "It isn't an altermagnet, since a translation takes one spin's atoms to the other's, which makes the two spins' bands the same at every k-point. None of the orders that were searched is one.", "The remaining notes are on the crystal's structure and ground state.", "In its magnetic order, a distortion strains the crystal by up to 0.7% and shifts atoms by up to 0.02 Å, which is averaged out in the structure that is given."]}}